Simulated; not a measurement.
{"formula": "AgC6F5", "space_group": "Cmcm", "property": "phonon spectrum", "method": {"name": "harmonic phonons by finite displacements in r²SCAN+rVV10", "program": "The DFT code for the forces and phonopy 4.13 for the interpolation, with our own scripts for the force constants and sums", "known_error": "In our tests of r²SCAN on insulators without moments, the highest optical frequency at Γ, without any longitudinal shift, was typically 1.3% from the measured one (91 crystals) and the entropy at 298 K 1.2% (62), with nine in ten within about 6 and 4%, but one soft polar mode was 30% too low."}, "notes": ["The force constants are from frozen waves at 6 distinct wavevectors, on a superlattice that is at least 11 Å across.", "The LO–TO splitting is from Born charges and ε∞ found by perturbation theory with r²SCAN.", "The sums over the modes are given whether or not the crystal survives to each temperature, and leave out anharmonicity and thermal expansion.", "An instability between the calculated wavevectors could be missed, as could a weak one to a uniform strain.", "The Debye temperature is that of a Debye spectrum with the same mean frequency, and can lie far from the usual one, which rests on the sound waves.", "Wavevectors q are in the reciprocal axes of the conventional cell.", "The remaining notes are on the crystal's structure and ground state.", "r²SCAN+rVV10 puts Cu's and Ag's filled d levels too high, so such a compound's gap is typically 1 to 2 eV too narrow, and can close."], "caution": "Some of these results are doubtful; see the notes after them.", "structure": {"cell": {"a": 9.677, "b": 11.279, "c": 5.517}, "sites": [["Ag", "4a", 0, 0, 0], ["C", "4c", 0, 0.1503, 0.25], ["C", "4c", 0, 0.4008, 0.25], ["C", "8g", 0.1216, 0.2168, 0.25], ["C", "8g", 0.1239, 0.3393, 0.25], ["F", "4c", 0, 0.5186, 0.25], ["F", "8g", 0.2429, 0.3996, 0.25], ["F", "8g", 0.245, 0.1619, 0.25]], "relaxed_in": "r²SCAN+rVV10", "starting_structure": "a measured one from the Crystallography Open Database"}, "values": {"has_imaginary_modes": null, "highest_frequency_cm-1": 1647, "optical_frequencies_at_gamma_cm-1": [35, 37, 50, 52, 71, 90, 99, 110, 114, 127, 128, 129, 141, 147, 154, 189, 213, 214, 215, 257, 266, 271, 272, 277, 277, 310, 314, 347, 347, 390, 405, 410, 411, 449, 450, 486, 487, 585, 586, 602, 608, 667, 667, 724, 726, 739, 744, 757, 758, 956, 972, 1060, 1074, 1105, 1136, 1253, 1255, 1336, 1346, 1362, 1366, 1440, 1451, 1513, 1517, 1626, 1631, 1639, 1644], "frequencies_at_zone_boundary_cm-1": {"q = (1, 0, 0)": [21, 23, 35, 42, 46, 57, 66, 69, 81, 82, 91, 127, 127, 129, 132, 142, 162, 177, 181, 188, 216, 224, 256, 267, 272, 273, 274, 274, 314, 317, 346, 348, 390, 405, 410, 412, 447, 448, 486, 489, 583, 585, 602, 608, 667, 667, 724, 726, 739, 744, 756, 760, 955, 979, 1072, 1089, 1102, 1120, 1244, 1273, 1329, 1356, 1362, 1365, 1442, 1465, 1517, 1523, 1626, 1627, 1642, 1647], "q = (1/2, 1/2, 0)": [23, 23, 38, 40, 44, 54, 57, 71, 79, 90, 100, 117, 122, 128, 132, 146, 158, 163, 182, 200, 215, 223, 258, 265, 272, 273, 274, 276, 314, 314, 345, 348, 390, 405, 411, 411, 448, 449, 486, 488, 584, 586, 602, 608, 667, 667, 724, 726, 739, 744, 758, 758, 969, 971, 1067, 1078, 1117, 1122, 1252, 1260, 1331, 1350, 1362, 1366, 1454, 1457, 1515, 1525, 1628, 1629, 1641, 1646], "q = (0, 0, 1/2)": [27, 27, 46, 46, 52, 52, 101, 101, 103, 103, 105, 105, 117, 117, 138, 138, 164, 164, 181, 181, 206, 206, 264, 264, 271, 271, 278, 278, 312, 312, 347, 347, 399, 399, 411, 411, 450, 450, 487, 487, 585, 585, 606, 606, 667, 667, 725, 725, 742, 742, 758, 758, 963, 963, 1067, 1067, 1119, 1119, 1253, 1253, 1338, 1338, 1363, 1363, 1445, 1445, 1514, 1514, 1628, 1628, 1641, 1641], "q = (1, 0, 1/2)": [30, 30, 56, 56, 65, 65, 100, 100, 101, 101, 108, 108, 113, 113, 138, 138, 163, 163, 187, 187, 206, 206, 262, 262, 273, 273, 273, 273, 316, 316, 347, 347, 399, 399, 411, 411, 448, 448, 488, 488, 583, 583, 607, 607, 667, 667, 725, 725, 741, 741, 758, 758, 966, 966, 1075, 1075, 1111, 1111, 1255, 1255, 1335, 1335, 1363, 1363, 1451, 1451, 1517, 1517, 1626, 1626, 1643, 1643], "q = (1/2, 1/2, 1/2)": [36, 36, 49, 49, 53, 53, 98, 98, 105, 105, 108, 108, 114, 114, 138, 138, 164, 164, 185, 185, 206, 206, 262, 262, 273, 273, 276, 276, 314, 314, 346, 346, 399, 399, 412, 412, 449, 449, 487, 487, 585, 585, 606, 606, 667, 667, 725, 725, 741, 741, 757, 757, 965, 965, 1071, 1071, 1116, 1116, 1254, 1254, 1336, 1336, 1363, 1363, 1449, 1449, 1515, 1515, 1628, 1628, 1642, 1642]}, "dispersion_cm-1": {"(ζ, 0, 0)": {"ζ = 0": [0, 0, 0, 35, 37, 50, 53, 71, 90, 99, 110, 114, 127, 129, 130, 141, 147, 154, 189, 213, 214, 215, 257, 266, 271, 272, 277, 277, 310, 314, 347, 347, 390, 405, 411, 411, 449, 451, 486, 487, 585, 586, 602, 608, 667, 667, 724, 726, 739, 744, 757, 758, 972, 985, 1060, 1074, 1105, 1137, 1253, 1255, 1336, 1346, 1362, 1366, 1451, 1481, 1513, 1517, 1626, 1632, 1639, 1644], "ζ = 1/2*": [20, 29, 37, 37, 41, 41, 59, 73, 74, 97, 107, 117, 118, 128, 130, 148, 154, 168, 176, 206, 215, 221, 256, 267, 271, 273, 275, 276, 314, 314, 346, 347, 390, 405, 411, 411, 448, 449, 486, 489, 585, 587, 602, 608, 667, 667, 724, 726, 739, 744, 758, 758, 964, 982, 1066, 1078, 1112, 1124, 1250, 1263, 1331, 1350, 1362, 1366, 1448, 1474, 1517, 1518, 1627, 1630, 1640, 1646], "ζ = 1": [21, 23, 35, 42, 46, 57, 66, 69, 81, 82, 91, 127, 127, 129, 132, 142, 162, 177, 181, 188, 216, 224, 256, 267, 272, 273, 274, 274, 314, 317, 346, 348, 390, 405, 410, 412, 447, 448, 486, 489, 583, 585, 602, 608, 667, 667, 724, 726, 739, 744, 756, 760, 955, 979, 1072, 1089, 1102, 1120, 1244, 1273, 1329, 1356, 1362, 1365, 1442, 1465, 1517, 1523, 1626, 1627, 1642, 1647]}, "(0, ζ, 0)": {"ζ = 0": [0, 0, 0, 35, 37, 50, 52, 71, 90, 99, 110, 114, 127, 128, 132, 141, 147, 154, 189, 213, 214, 215, 257, 266, 271, 272, 277, 277, 310, 314, 347, 347, 390, 405, 411, 411, 449, 451, 486, 487, 585, 586, 602, 608, 667, 667, 724, 726, 739, 744, 757, 760, 956, 972, 1074, 1075, 1105, 1136, 1253, 1257, 1340, 1346, 1362, 1365, 1440, 1451, 1513, 1532, 1626, 1631, 1642, 1644], "ζ = 1/2*": [18, 23, 38, 39, 40, 53, 54, 70, 80, 93, 105, 118, 127, 128, 132, 141, 150, 168, 189, 195, 216, 223, 258, 265, 272, 273, 275, 277, 312, 316, 345, 349, 390, 406, 410, 411, 447, 449, 488, 488, 582, 585, 602, 609, 667, 667, 724, 726, 739, 744, 757, 760, 956, 975, 1072, 1083, 1103, 1129, 1247, 1266, 1333, 1353, 1361, 1365, 1441, 1458, 1514, 1529, 1626, 1629, 1642, 1646], "ζ = 1": [21, 23, 35, 42, 46, 57, 66, 69, 81, 82, 91, 127, 127, 129, 132, 142, 162, 177, 181, 188, 216, 224, 256, 267, 272, 273, 274, 274, 314, 317, 346, 348, 390, 405, 410, 412, 447, 448, 486, 489, 583, 585, 602, 608, 667, 667, 724, 726, 739, 744, 756, 760, 955, 979, 1072, 1089, 1102, 1120, 1244, 1273, 1329, 1356, 1362, 1365, 1442, 1465, 1517, 1523, 1626, 1627, 1642, 1647]}, "(0, 0, ζ)": {"ζ = 0": [0, 0, 0, 35, 37, 52, 53, 71, 91, 99, 110, 114, 127, 128, 129, 141, 148, 154, 189, 214, 214, 215, 257, 268, 271, 272, 277, 277, 310, 314, 347, 347, 390, 407, 411, 411, 449, 451, 486, 487, 585, 586, 602, 608, 667, 667, 724, 726, 739, 744, 757, 758, 956, 972, 1060, 1074, 1105, 1136, 1253, 1255, 1336, 1346, 1362, 1365, 1440, 1451, 1513, 1517, 1626, 1631, 1639, 1644], "ζ = 1/4*": [17, 23, 28, 51, 51, 58, 70, 71, 86, 106, 113, 123, 124, 125, 125, 145, 148, 158, 182, 203, 210, 211, 260, 267, 271, 272, 277, 278, 311, 314, 347, 347, 393, 405, 411, 411, 449, 450, 486, 487, 585, 586, 604, 607, 667, 667, 725, 726, 740, 743, 757, 758, 958, 969, 1062, 1072, 1109, 1131, 1253, 1255, 1336, 1343, 1362, 1365, 1441, 1449, 1513, 1515, 1627, 1630, 1640, 1643], "ζ = 1/2": [27, 27, 46, 46, 52, 52, 101, 101, 103, 103, 105, 105, 117, 117, 138, 138, 164, 164, 181, 181, 206, 206, 264, 264, 271, 271, 278, 278, 312, 312, 347, 347, 399, 399, 411, 411, 450, 450, 487, 487, 585, 585, 606, 606, 667, 667, 725, 725, 742, 742, 758, 758, 963, 963, 1067, 1067, 1119, 1119, 1253, 1253, 1338, 1338, 1363, 1363, 1445, 1445, 1514, 1514, 1628, 1628, 1641, 1641]}}, "density_of_states": {"bin_width_cm-1": 100, "percent_of_modes": [13, 14, 11, 7, 10, 3, 6, 8, 0, 3, 3, 3, 3, 6, 3, 3, 6]}, "mean_frequency_cm-1": 608, "mean_frequency_by_element_cm-1": {"Ag": 108, "C": 896, "F": 361}, "debye_temperature_of_the_mean_frequency_K": 1166, "widest_gap_cm-1": 195, "branch_groups": [{"branches": 22, "range_cm-1": [0, 224], "kinetic_energy_percent": {"F": 58, "Ag": 26, "C": 16}}, {"branches": 6, "range_cm-1": [256, 278], "kinetic_energy_percent": {"F": 75, "C": 23}}, {"branches": 2, "range_cm-1": [310, 317], "kinetic_energy_percent": {"F": 91}}, {"branches": 2, "range_cm-1": [345, 349], "kinetic_energy_percent": {"F": 82, "C": 17}}, {"branches": 4, "range_cm-1": [390, 412], "kinetic_energy_percent": {"C": 85, "F": 14}}, {"branches": 2, "range_cm-1": [447, 451], "kinetic_energy_percent": {"F": 68, "C": 32}}, {"branches": 2, "range_cm-1": [486, 489], "kinetic_energy_percent": {"F": 67, "C": 33}}, {"branches": 2, "range_cm-1": [581, 587], "kinetic_energy_percent": {"F": 83, "C": 17}}, {"branches": 2, "range_cm-1": [602, 609], "kinetic_energy_percent": {"C": 96}}, {"branches": 2, "range_cm-1": [667, 667], "kinetic_energy_percent": {"C": 96}}, {"branches": 2, "range_cm-1": [724, 726], "kinetic_energy_percent": {"C": 98}}, {"branches": 2, "range_cm-1": [739, 744], "kinetic_energy_percent": {"C": 83, "F": 17}}, {"branches": 2, "range_cm-1": [756, 760], "kinetic_energy_percent": {"C": 65, "F": 35}}, {"branches": 2, "range_cm-1": [955, 985], "kinetic_energy_percent": {"C": 56, "F": 44}}, {"branches": 2, "range_cm-1": [1060, 1089], "kinetic_energy_percent": {"C": 67, "F": 33}}, {"branches": 2, "range_cm-1": [1102, 1137], "kinetic_energy_percent": {"C": 67, "F": 33}}, {"branches": 2, "range_cm-1": [1244, 1273], "kinetic_energy_percent": {"C": 83, "F": 17}}, {"branches": 4, "range_cm-1": [1329, 1366], "kinetic_energy_percent": {"C": 94}}, {"branches": 2, "range_cm-1": [1440, 1481], "kinetic_energy_percent": {"C": 95}}, {"branches": 2, "range_cm-1": [1513, 1532], "kinetic_energy_percent": {"C": 90}}, {"branches": 2, "range_cm-1": [1625, 1632], "kinetic_energy_percent": {"C": 99}}, {"branches": 2, "range_cm-1": [1639, 1647], "kinetic_energy_percent": {"C": 99}}], "zero_point_energy_meV_per_atom": 113.0, "vibrational_free_energy_meV_per_atom": {"50 K": 112, "100 K": 110, "200 K": 100, "298 K": 84, "600 K": 6, "1000 K": -144}, "vibrational_entropy_J_per_K_mol_atoms": {"50 K": 2.8, "100 K": 6.5, "200 K": 13.0, "298 K": 18.3, "600 K": 30.4, "1000 K": 41.4}, "isochoric_heat_capacity_J_per_K_mol_atoms": {"50 K": 3.9, "100 K": 7.2, "200 K": 11.7, "298 K": 14.7, "600 K": 19.9, "1000 K": 22.7}, "isochoric_specific_heat_at_298_K_J_per_g_K": 0.64, "mean_on_site_force_constant_N_per_m": {"Ag": 109, "C": 745, "F": 261}, "rms_displacement_along_one_axis_at_298_K_Å": null, "rms_displacement_along_one_axis_at_0_K_Å": null, "rms_displacement_by_axis_at_298_K_Å": null}, "ground_state": {"method": "r²SCAN+rVV10", "program": "dft", "energy_above_hull_meV_per_atom": 391, "magnetic_order": "none"}, "notes_on_the_results": {"notes": ["No mode is imaginary at the wavevectors that were calculated. Between them the interpolation dips to 4i cm⁻¹ in a few modes, which is probably its own error.", "The optical frequencies at Γ are without the shift of the longitudinal modes, which takes none above the highest.", "The zone's boundary is listed only where a wave doubles the cell. The softest mode there has 54% of its kinetic energy on Ag, 35% on F and 10% on C, and moves the atoms mostly along c. F moves furthest.", "The displacements are unsettled and may be far off, and the sums at 50 to 200 K are less sure than the rest, since they rest on the longest waves, which the interpolation makes too soft.", "A mode at Γ or on the zone's boundary is too soft, beside the calculation's noise, to be sure of its frequency or that it's real.", "The dispersion's lines are in the reciprocal axes of the conventional cell, and run from Γ up to the wave that doubles the primitive cell. A point with * is interpolated, which is least sure for the lowest branches, and can make a real mode imaginary. At ζ = 0 the longitudinal modes have their shift for that direction. Here the interpolation may well make the lowest modes too soft."]}, "run_times": {"this_property": ["r²SCAN+rVV10 single point (24 atoms, 64 k-points): 24 s on 4 vCPUs (AMD EPYC).", "r²SCAN+rVV10 single point, 104 runs: from 10 s (24 atoms, 64 k-points) to 44 s (48 atoms, 32 k-points) on 16 vCPUs (AMD EPYC), summing to 42 min.", "r²SCAN DFPT permittivity and Born charges with their ground state (24 atoms, 32 k-points, further k-points of its own for the field's response): 15 s on 16 vCPUs (AMD EPYC).", "phonopy, phonon spectrum and thermal properties from given force constants (24 atoms): 5 s on 4 vCPUs (AMD EPYC).", "phonopy, phonon density of states from given force constants (24 atoms): 2 s on 4 vCPUs (AMD EPYC).", "phonopy, phonon dispersion from given force constants (24 atoms): 2 s on 4 vCPUs (AMD EPYC).", "Together these used 11 vCPU-hours."]}}